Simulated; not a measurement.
{"formula": "Ba2Rh3PtSb4", "space_group": "P-4m2", "property": "relaxed structure and formation energy", "method": {"name": "r²SCAN", "program": "our DFT code", "known_error": "On compounds other than oxides and halides in our tests, it missed measured formation enthalpies by 0.06 eV per atom and volumes by 1.6% on average. Its competing phases and elements may have used any of our builds. Put on one zero, their energies agreed within 0.13 meV per atom in nine of ten, but about one magnetic run in fifty ended in another state."}, "notes": ["A learned potential took the relaxation's first steps, and DFT finished it. No distortion of lower symmetry was looked for, except any that an order of spins or orbitals brings, so the crystal may be unstable against one.", "The values with spin–orbit coupling rest on a further run, with no atom moved. All the others leave it out. In our tests on six compounds, our DFT code and VASP differed by 0.01 eV per atom on average in the coupling's effect on the formation energy.", "The hull is built from a list of measured and predicted phases of these elements, in the same method. Most of those were relaxed by a learned potential and then loosely by DFT, which in a few left the potential's cell as it was.", "In our tests the cohesive energies of 22 transition metals missed by 0.4 eV per atom on average, and a compound carries its elements' errors in proportion.", "The states at the Fermi level are averaged over about 0.1 eV.", "A label such as Rh1 counts that element's sites, in the structure's order.", "The formation energy is relative to bcc Ba, fcc Rh, fcc Pt and rhombohedral Sb.", "Our list of phases has no other structure of this formula, so none was compared."], "values": {"formation_energy_eV_per_atom": -0.801, "energy_above_hull_meV_per_atom": 43, "cohesive_energy_eV_per_atom": 4.43, "band_gap_eV": 0.0, "states_at_fermi_level_per_eV_per_atom": 0.55, "unenhanced_sommerfeld_coefficient_mJ_per_K2_per_mol_of_atoms": 1.29, "density_g_per_cm3": 8.95, "volume_Å3_per_atom": 23.47, "magnetic_order": "none", "formation_energy_with_spin_orbit_eV_per_atom": -0.789, "band_gap_with_spin_orbit_eV": 0.0, "states_at_fermi_level_with_spin_orbit_per_eV_per_atom": 0.55, "dimensions_of_bonding": 3, "is_polar": false, "nearest_neighbours_Å": {"Rh–Sb": 2.67, "Pt–Sb": 2.7, "Ba–Rh": 3.53}, "neighbours": {"Ba": "6 Rh (2 at 3.53 and 4 at 3.62 Å), 2 Pt at 3.53 Å and 8 Sb (4 at 3.54 and 4 at 3.59 Å) [1 more Sb at 3.94 Å]", "Rh1": "4 Sb at 2.70 Å, 4 Pt at 3.34 Å and 4 Ba at 3.53 Å", "Rh2": "5 Sb (4 at 2.67 and 1 at 2.71 Å) and 4 Ba at 3.62 Å", "Pt": "4 Sb at 2.70 Å, 4 Rh at 3.34 Å and 4 Ba at 3.53 Å", "Sb1 and Sb2": "4 Rh at 2.67 Å, 4 Sb at 3.34 Å and 4 Ba at 3.54 Å", "Sb3": "3 Rh (2 at 2.70 and 1 at 2.71 Å), 2 Pt at 2.70 Å and 4 Ba at 3.59 Å [1 more Ba at 3.94 Å]"}, "lowest_mixture_of_other_formulas": [{"formula": "BaRh2Sb2", "space_group": "C2/c", "share_of_atoms": 0.5, "formation_energy_eV_per_atom": -0.821, "structure_is_from": "our own calculations"}, {"formula": "BaPtSb", "space_group": "P-6m2", "share_of_atoms": 0.3, "formation_energy_eV_per_atom": -1.094, "structure_is_from": "the Materials Project"}, {"formula": "RhSb", "space_group": "Pnma", "share_of_atoms": 0.2, "formation_energy_eV_per_atom": -0.524, "structure_is_from": "the Materials Project"}], "energy_above_that_mixture_meV_per_atom": 43}, "structure": {"cell": {"a": 4.724, "c": 10.517}, "sites": [["Ba", "2g", 0, 0.5, 0.2495], ["Rh", "1a", 0, 0, 0], ["Rh", "2g", 0, 0.5, 0.6178], ["Pt", "1b", 0.5, 0.5, 0], ["Sb", "1c", 0.5, 0.5, 0.5], ["Sb", "1d", 0, 0, 0.5], ["Sb", "2g", 0, 0.5, 0.8751]], "relaxed_in": "r²SCAN", "before_relaxation": {"source": "a calculated one from the Alexandria database", "space_group": "P-4m2", "cell": {"a": 4.733, "c": 10.673}, "sites": [["Ba", "2g", 0, 0.5, 0.2499], ["Rh", "1a", 0, 0, 0], ["Rh", "2g", 0, 0.5, 0.6208], ["Pt", "1b", 0.5, 0.5, 0], ["Sb", "1c", 0.5, 0.5, 0.5], ["Sb", "1d", 0, 0, 0.5], ["Sb", "2g", 0, 0.5, 0.8751]]}}, "notes_on_the_results": {"notes": ["No lower state came from starting with parallel or opposed spins."]}, "run_times": {"relaxation_and_ground_state": ["The learned potential PET-MAD, first guess at the structure, which DFT may not use (10 atoms): 14 s on 4 vCPUs (AMD EPYC).", "Our DFT code, r²SCAN single point, 8 runs: from 15 s (10 atoms, 128 k-points, light settings) to 54 s (20 atoms, 64 k-points, spin-polarised, light settings) on 4 vCPUs (AMD EPYC), summing to 3.8 min.", "Our DFT code, r²SCAN single point (20 atoms, 64 k-points, spin-polarised, light settings): 24 s on 16 vCPUs (AMD EPYC).", "Our DFT code, r²SCAN relaxation, 2 runs (10 atoms): 14 s (384 k-points, 4 steps) and 17 s (192 k-points, 5 steps) on 16 vCPUs (AMD EPYC).", "Our DFT code, r²SCAN single point with band energies (10 atoms, 196 k-points, bands at 121 k-points): 14 s on 16 vCPUs (AMD EPYC).", "Our DFT code, r²SCAN single point with density of states (10 atoms, 72 k-points, 576-point k-mesh for the density of states): 33 s on 4 vCPUs (AMD EPYC).", "Our DFT code, r²SCAN+SOC single point with density of states (10 atoms, 72 k-points, 576-point k-mesh for the density of states): 30 s on 16 vCPUs (AMD EPYC).", "Together these used 45 vCPU-minutes."]}}